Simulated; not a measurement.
{"formula": "KLuMo2O8", "space_group": "Pbcn", "property": "refractive index and optical absorption", "method": {"name": "r²SCAN by independent particles, moved to HSE06's gap, without excitons, local fields, phonons or spin–orbit coupling", "program": "dft", "known_error": "In our tests on 54 crystals with direct gaps over 1.2 eV, it missed the refractive index measured below the gap by 3% on average, while Abbe numbers were about a quarter too high, and absorption near the edge was often only half the measured."}, "notes": ["r²SCAN puts lutetium's filled 4f level too high, so it may form the valence top here or mix into it, where a real crystal's doesn't.", "The onsets share the error of HSE06's gap. In our tests on 35 oxides of early transition metals to which it gave over 4 eV, HSE06's gap was always wider than the measured one, mostly an edge of absorption, by 1.0 eV on average.", "The remaining notes are on the crystal's structure and ground state.", "In a wide-gap oxide of Ti, V, Nb, Ta, Mo or W, the gap in r²SCAN is typically 0 to 15% below the measured edge of absorption, by our tests."], "values": {"refractive_index_at_long_wavelengths": 1.96, "electronic_permittivity": 3.85, "refractive_index_at_589_nm": 2.01, "refractive_index_at_589_nm_by_polarisation": {"along a": 2.01, "along b": 2.01, "along c": 2.0}, "birefringence_at_long_wavelengths": 0.018, "birefringence_at_589_nm": 0.016, "abbe_number": 29, "onset_of_direct_absorption_at_1_per_μm_eV": 5.17, "onset_above_band_gap_eV": 0.19, "onset_of_direct_absorption_at_10_per_μm_eV": 5.43, "direct_absorption_at_589_nm_per_μm": 0, "efficiency_of_an_ideal_solar_cell_0.5_μm_thick_by_direct_absorption_percent": 0.0}, "structure": {"cell": {"a": 5.021, "b": 18.564, "c": 7.834}, "sites": [["K", "4c", 0, 0.2247, 0.25], ["Lu", "4c", 0, 0.9965, 0.25], ["Mo", "8d", 0.0216, 0.4007, 0.5088], ["O", "8d", 0.1038, 0.3144, 0.9855], ["O", "8d", 0.2361, 0.4046, 0.3301], ["O", "8d", 0.2431, 0.4083, 0.6865], ["O", "8d", 0.2467, 0.0337, 0.5034]], "relaxed_in": "r²SCAN", "starting_structure": "a measured one from the Crystallography Open Database"}, "ground_state": {"method": "r²SCAN", "program": "dft", "energy_above_hull_meV_per_atom": 0, "magnetic_order": "none"}, "notes_on_the_results": {"notes": ["Every transition is moved up by 1.09 eV, which makes the least direct gap 4.98 eV, as in HSE06. That is also its band gap.", "The transition across r²SCAN's least direct gap, at Γ, is forbidden or nearly so: its Kane energy 2|p|²/m is under 0.01 eV. The first transition at that point whose mean Kane energy is 1 eV or more lies 0.52 eV higher.", "Some polarisation reaches 1 per μm at 5.13 eV, and at 5.29 eV all of them do, a spread of 0.16 eV. By axis, it is first reached at 5.13 eV along a, 5.29 eV along b and 5.19 eV along c.", "Up to 12 eV, the mean ε₂, smoothed by 0.1 eV, has peaks of 6.5 at 6.1 eV and 5.5 at 9.4 eV."]}, "run_times": {"this_property": ["HSE06 single point with band energies (48 atoms, 8 k-points, bands at 5 k-points): 86 s on 32 vCPUs (Intel Xeon).", "r²SCAN single point with independent-particle optics (48 atoms, 24 k-points, 12-point k-mesh for the optics, 431 bands, k·p interpolation between the k-points): 64 s on 16 vCPUs (Intel Xeon).", "r²SCAN single point with independent-particle optics (48 atoms, 24 k-points, 1 k-point for the optics, 145 empty bands): 34 s on 16 vCPUs (Intel Xeon).", "Together these used 72 vCPU-minutes."]}}